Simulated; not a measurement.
{"formula": "Ca3InO", "space_group": "Pm-3m", "property": "relaxed structure and formation energy", "method": {"name": "r²SCAN", "program": "dft", "known_error": "On compounds other than oxides and halides in our tests, it missed measured formation enthalpies by 0.06 eV per atom and volumes by 1.6% on average. Its competing phases and elements may have used one too. Put on one zero, their energies agreed within 0.13 meV per atom in nine of ten, but about one magnetic run in fifty ended in another state."}, "notes": ["A learned potential took the relaxation's first steps, and DFT finished it. No distortion of lower symmetry was looked for, except any that an order of spins or orbitals brings, so the crystal may be unstable against one.", "The hull is built from a list of measured and predicted phases of these elements, in the same method. Most of those were relaxed by a learned potential and then loosely by DFT, which in a few left the potential's cell as it was.", "The states at the Fermi level are averaged over about 0.1 eV.", "The formation energy is relative to fcc Ca, tetragonal In and O₂ molecules.", "Our list of phases has no other structure of this formula, so none was compared."], "caution": "Some of these results are doubtful; see the notes after them.", "values": {"formation_energy_eV_per_atom": -1.575, "energy_above_hull_meV_per_atom": 0, "cohesive_energy_eV_per_atom": 3.87, "band_gap_eV": 0.0, "states_at_fermi_level_per_eV_per_atom": 0.62, "unenhanced_sommerfeld_coefficient_mJ_per_K2_per_mol_of_atoms": 1.46, "density_g_per_cm3": 3.63, "volume_Å3_per_atom": 22.96, "magnetic_order": "ferromagnetic", "kind_of_order_is_decided_in_this_method": false, "net_moment_μB_per_formula_unit": 0.31, "dimensions_of_bonding": 3, "is_polar": false, "nearest_neighbours_Å": {"Ca–O": 2.43, "Ca–In": 3.44}, "neighbours": {"Ca": "2 O at 2.43 Å (180° apart), 8 Ca at 3.44 Å and 4 In at 3.44 Å", "In": "12 Ca at 3.44 Å [cuboctahedron]", "O": "6 Ca at 2.43 Å [OCa₆ octahedron]"}, "lowest_mixture_of_other_formulas": [{"formula": "Ca7In3O2", "space_group": "Cmmm", "share_of_atoms": 0.533, "formation_energy_eV_per_atom": -1.414, "structure_is_by_analogy": true}, {"formula": "Ca8In3", "space_group": "P-1", "share_of_atoms": 0.244, "formation_energy_eV_per_atom": -0.423, "structure_is_from": "the Materials Project"}, {"formula": "CaO", "space_group": "Fm-3m", "share_of_atoms": 0.222, "formation_energy_eV_per_atom": -3.219, "structure_is_from": "the Materials Project"}], "energy_above_that_mixture_meV_per_atom": -2}, "structure": {"cell": {"a": 4.86}, "sites": [["Ca", "3c", 0, 0.5, 0.5], ["In", "1a", 0, 0, 0], ["O", "1b", 0.5, 0.5, 0.5]], "relaxed_in": "r²SCAN", "before_relaxation": {"source": "a calculated one, made by putting other elements into a structure from the Materials Project or the Crystallography Open Database and relaxing it with the learned potential PET-OMat", "space_group": "Pm-3m", "cell": {"a": 4.89}, "sites": [["Ca", "3c", 0, 0.5, 0.5], ["In", "1a", 0, 0, 0], ["O", "1b", 0.5, 0.5, 0.5]]}}, "notes_on_the_results": {"notes": ["Its moments are too faint for the states to be ranked, so the kind of order isn't decided.", "The relaxed crystal is itself among the listed phases, one from Alexandria.", "DFT often gives a metal weak moments that the real one lacks, so this one's may not be real."]}, "run_times": {"relaxation_and_ground_state": ["The learned potential PET-MAD, first guess at the structure, which DFT may not use (5 atoms): 10 s on 4 vCPUs (AMD EPYC).", "r²SCAN single point, 13 runs: from 5 s (5 atoms, 7×7×7 k-mesh, light settings) to 18 s (5 atoms, 686 k-points, spin-polarised) on 4 vCPUs, summing to 2.0 min.", "r²SCAN single point (20 atoms, 128 k-points, spin-polarised, light settings): 18 s on 16 vCPUs (AMD EPYC).", "r²SCAN relaxation (5 atoms, 500 k-points, spin-polarised, 4 steps): 12 s on 4 vCPUs (AMD EPYC).", "r²SCAN single point with band energies (5 atoms, 686 k-points, bands at 85 k-points, spin-polarised): 23 s on 4 vCPUs (Intel Xeon).", "Together these used 16 vCPU-minutes."]}}